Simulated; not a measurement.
{"film": "amorphous In–Sn–Zn oxide (In:Sn:Zn = 1:1:1)", "defect": "one H in an oxygen vacancy", "series": "Single H atoms in oxygen vacancies in amorphous In–Sn–Zn oxide (In:Sn:Zn = 1:1:1), from site to site", "method": "Plane-wave PAW DFT in our DFT code, at the one k-point (¼, ¼, ¼) and at the film's own fixed lattice. r²SCAN found the structures, with the middle of a smooth cutoff at 330 eV in the searches and then at 540 eV. HSE06, DD-PBE0 and HISS are single points at those structures, at 510 eV. DD-PBE0 has 1/ε∞ = 0.256 of exact exchange, by the film's calculated ε∞, and HISS is a double range-separated hybrid. An even number of electrons was relaxed without spin, and then tested for a lower magnetic state in r²SCAN, but in the hybrids only at saddles with a narrow gap. \"HSE06, relaxed\" is no single point, but has each structure converged again in HSE06. At each charge DFT relaxed starting structures about the site, and for a full shell that stayed there a learned potential proposed more. The lowest form at the site was taken, which needn't be the lowest in the cell. Where hops were searched, it then settled, step by step, into any lower minimum that it reaches with its electrons kept, either over less than 0.2 eV or, if that minimum is no hop away, by a way no higher than its lowest hop. Values are for the settled form unless they say otherwise. Only forms with the H on metal were searched, and a hydroxyl beside trapped electrons may lie lower, as one did by 1.1 eV in r²SCAN in a cell of amorphous SnO₂. Further electrons count as the defect's if a metal within 4.2 Å of the H has a good share of them, so their trap may be a new bond beside it. Some starts at −1 moved metals, an O or the H by 1 to 3 Å to make room for one, and how fast such a form arises is unknown. The learned potential followed up only the first round of those starts, and only where that gave a new or lower form. A formation energy has the Fermi level at the conduction edge, counts O from ½O₂ and H from ½H₂ at rest, and has Kumagai and Oba's correction for a charge's images. A level (q/q′) is the Fermi level at which those charges tie. Levels are counted from the same method's conduction edge in the perfect cell, with its atoms at rest, so a negative one is in the gap and a positive one in the band. That edge is at Γ, from a 2×2×2 mesh. Electrons that spread over more than a quarter of the atoms are the band's, and give no value. Atoms' shares and charges, lengths and harmonic wavenumbers are r²SCAN's. A free energy adds the ideal gas and three modes for each atom that comes or goes, and no other change in the film's vibrations or edges. To see whether the glass itself had relaxed, each full shell's form was undone, with any missing O put back in the best of up to 25 holes. A form one hop away wasn't, and may include such a gain. It's the end of one of the lowest few hops, and others may end lower. A metal counts as bonded to O and to H within 2.65 and 2.45 Å for In, 2.6 and 2.35 Å for Sn and 2.5 and 2.25 Å for Zn. A bond to O is broken or made if it passes that by 0.15 Å on both sides. Coordinates are in Å from the O, the vacant site, the H or the middle of two H.", "film's_making": "The film is modelled by 6 cubic and periodic cells of 150 atoms, with no surface and no hydrogen of their own. They're fully oxidised (In at +3, Sn at +4, Zn at +2), so no cation dopes them, and they have no carriers. A learned potential cooled each from a melt, at 30 K/ps from 1,900 to 700 K, at no pressure. Its cations began mixed at random, and cells so small can't show whether they would separate. 1 more of this film's cells was dropped for beginning to crystallise. r²SCAN relaxed the cells to zero pressure, though a cube keeps a shear stress, mostly of 1 to 2 GPa, and aged them: it put a vacancy (neutral, and +2) or a proton at each O, or a hydride beside each metal atom, relaxed, undid that and relaxed again, and kept forms that were over 0.04 eV lower with no O–O or metal–metal bond. A wider search can still find lower ones. A sputtered or ALD film isn't made so, and its structure may differ.", "known_errors": "A random sample of defects was repeated, across some tens of amorphous oxides of In or Sn with various other cations. At the same structures, 34 r²SCAN levels differed in VASP by 0.03 eV, and 70 formation energies by 0.05 (root mean squares; 2 and 4% of the gap). From each method's conduction edge, 136 levels lay on average 0.53 eV higher in r²SCAN than in the RPA with G₀W₀'s edge, and 0.38 higher in HSE06 (20 and 14% of G₀W₀'s gap). DD-PBE0's and HISS's differed from the RPA's by 2 and 4% of it (root mean squares), though their gaps are 19 and 23% wider. None of those was a one-electron level, or that of a hydroxyl's own search. The following tests are of the same methods in amorphous In–Ga–Zn oxides, and not in this film. At 34 sites r²SCAN's search was repeated with twice the effort and another seed. Of their 60 forms, 49 kept their energy within 0.05 eV. Seven came out lower, by up to 0.4 eV (about 30% of r²SCAN's gap), and four higher, by up to 0.75. Forms in five compositions were relaxed again in cells eight times as large, in r²SCAN at the lower cutoff and with no new search. Some bare vacancies then gave their electrons to the band, and fell by 0.4 to 1.5 eV (30% of r²SCAN's gap or more), so the small cell can hold forms that a film wouldn't. They were all three neutral ones whose filled level lay within 0.3 eV of the conduction edge, three of 13 from there to 0.7, and seven of nine at +1 within 0.6, but none of 13 deeper forms. With electrons kept at the defect, 39 levels moved by 0.05 eV (root mean square; 4% of that gap), and 81 formation energies by 0.06, but 20 others, in which more than five atoms move over 0.5 Å, by 0.18 (15%). Those tests were made before starts that rearrange the film were added at −1. With about twice the starts, that form's energy then stayed within 0.05 eV at 11 of 16 sites, fell at two, by up to 0.7 eV (about half of r²SCAN's gap), and rose at three, by up to 0.5. In cells eight times as large, 20 forms with two electrons trapped beside one H were relaxed again too. Five of the nine whose filled level lay over r²SCAN's conduction edge or within 0.3 eV of it gave them to the band, but none of 11 deeper ones. With their electrons kept, their levels moved by 0.05 eV (root mean square; 3% of r²SCAN's gap).", "lab_check": "Nothing that this method gives for defects in this film has been checked against measurements. Against six measured amorphous oxides with Sn or Mg, HSE06's gaps were on average 31% too narrow, and HISS's and DD-PBE0's 12 and 15% off (root mean squares). What follows is of the same method in oxides of In, Ga and Zn alone. We found no measured thermodynamic level or formation energy of this defect in an amorphous film, so those and their trends with composition are unchecked. In crystalline ZnO, r²SCAN makes H on an O site a shallow donor, as is observed. Five of hydrogen's harmonic wavenumbers in crystalline ZnO and In₂O₃ were 5.3% from measured ones in r²SCAN (root mean square, with the stretches' anharmonicity taken out), which just misses our bar of 5%. This defect's two were 8% low and 5% high. HSE06's gap of amorphous InGaZnO₄ is 21% under measured ones, and DD-PBE0's and HISS's are 8 to 9% over.", "cell": {"atoms": "In20 Sn20 Zn20 O90", "side_Å": 12.37, "film's_density_g/cm³": 6.49}, "site": "cell 1, site 87 (InSn3), an O that was chosen at random, apart from its cell's others", "that_O_in_the_perfect_film": {"its_metals_(and_how_many_O_each_has)": "Sn at 2.15 Å (6 O), Sn at 2.22 Å (6 O), Sn at 2.24 Å (6 O), In at 2.52 Å (6 O)", "Bader_charge_e": -1.34, "electron's_potential_energy_over_the_mean_at_O_eV": -0.39, "atoms_within_3.5_Å_xyz": "O 0.00 0.00 0.00; Sn 0.27 -1.66 -1.34; Sn -1.24 -0.71 1.70; Sn 0.62 2.14 -0.14; Zn -2.10 0.60 -1.23; In 1.97 -0.73 1.38; O 1.93 1.37 1.18; O -2.60 0.50 0.81; O -1.15 -2.50 0.55; O 1.57 -2.33 0.00; O -1.10 2.25 -1.33; O -1.73 -1.44 -1.85; O 0.41 -1.58 2.57; O 1.20 -0.66 -2.79; O -0.86 0.94 2.91; O 1.87 2.30 -1.74; O -0.47 3.17 1.32"}, "cell's_gap_eV": {"r²SCAN": 0.94, "HSE06": 1.99, "DD-PBE0": 2.75, "HISS": 2.98, "HSE06, relaxed": 2.05}, "calculated_static_permittivity_in_the_correction": 15.0, "charges": [{"charge": "+1", "starting_structures": "28", "hydrogen_is": "H on metal", "hydrogen": [{"nearest_O_Å": 2.555, "its_metals": "Sn at 1.81 Å (5 O)", "Bader_charge_e": -0.46}], "from_the_chosen_site_Å": 0.49, "film's_change": {"furthest_move": "Zn by 0.67 Å", "move_over_0.5_Å": "2 Zn and 1 O", "bonds_broken": "1 In–O, 1 Sn–O and 3 Zn–O", "bonds_made": "2 In–O and 2 Zn–O"}, "atoms_within_3.5_Å_xyz": "H 0.00 0.00 0.00; Sn 0.26 -1.51 -0.96; Sn 0.64 2.42 0.38; O 1.64 1.18 1.56; Zn -2.28 0.87 -1.00; O -1.07 2.36 -0.70; O -1.82 -1.28 -1.50; O -1.19 -2.31 0.94; O 1.62 -2.22 0.29; Sn -1.49 -0.67 2.26; O 1.19 -0.59 -2.49; O -2.56 0.61 1.16; In 1.98 -1.00 2.00; O 0.19 -1.47 3.00; O 1.86 2.49 -1.25", "H's_wavenumbers_cm⁻¹": [1519, 757, 662], "formation_energy_eV": {"r²SCAN": 3.17, "HSE06": 3.13, "DD-PBE0": 3.47, "HISS": 3.81, "HSE06, relaxed": 3.18}, "of_which_the_images'_correction_in_r²SCAN_eV": 0.09, "a_lower_form_one_hop_away": {"hop": "from H on metal to a hydroxyl", "barrier_in_r²SCAN_eV": 0.87, "formation_energy_eV": {"r²SCAN": 2.91, "HSE06": 2.85, "DD-PBE0": 3.23, "HISS": 3.8, "HSE06, relaxed": 2.86}}, "to_add_for_a_free_energy_eV": {"for its O, against 0.2 bar of O₂": {"100 °C": -0.38}, "for its H, against 0.05 bar of H₂": {"100 °C": 0.3}, "note": "Those two gases can't be in equilibrium together. In H₂, water sets a far lower potential for O, which wasn't calculated."}}, {"charge": "0", "starting_structures": "6, of which 4 gave electrons to the conduction band", "hydrogen_is": "H on metal", "hydrogen": [{"nearest_O_Å": 2.376, "its_metals": "Sn at 1.81 Å (5 O)", "Bader_charge_e": -0.45}], "trapped_electrons": {"of_the_highest_filled_level": "Sn with 3 O has 31% (and gains 0.63 e)"}, "from_the_chosen_site_Å": 0.43, "film's_change": {"furthest_move": "Sn by 1.96 Å", "move_over_0.5_Å": "1 Sn and 2 Zn", "bonds_broken": "1 In–O, 2 Sn–O and 3 Zn–O", "bonds_made": "2 In–O and 2 Zn–O"}, "trapped_electrons'_Kohn–Sham_level_eV": {"r²SCAN": -0.27, "HSE06": -0.89, "DD-PBE0": -1.61, "HISS": -1.58, "HSE06, relaxed": -1.01}, "formation_energy_eV": {"r²SCAN": 4.93, "HSE06": 4.8, "DD-PBE0": 4.82, "HISS": 5.22, "HSE06, relaxed": 4.77}}, {"charge": "−1", "starting_structures": "91, of which 68 gave electrons to the conduction band, 4 trapped their charge elsewhere in the film and 2 went to another place or bonding", "hydrogen_is": "H on metal", "hydrogen": [{"nearest_O_Å": 2.384, "its_metals": "Sn at 1.80 Å (5 O)", "Bader_charge_e": -0.45}], "trapped_electrons": {"of_the_highest_filled_level": "Sn with 3 O has 26% (and gains 0.99 e)"}, "from_the_chosen_site_Å": 0.44, "film's_change": {"furthest_move": "Sn by 2.05 Å", "move_over_0.5_Å": "1 Sn and 2 Zn", "bonds_broken": "1 In–O, 2 Sn–O and 2 Zn–O", "bonds_made": "2 In–O and 2 Zn–O"}, "atoms_within_3.5_Å_xyz": "H 0.00 0.00 0.00; Sn -1.11 -0.57 1.30; O 1.94 1.23 0.66; In 2.12 -1.00 1.04; Sn 0.83 2.43 -0.47; O -2.50 0.66 0.41; O -1.14 -2.42 0.30; O 0.46 -1.54 2.26; Zn -2.09 0.79 -1.72; O -0.76 1.09 2.56; O -0.89 2.32 -1.54; O 2.02 -2.24 -0.69; O -1.88 -1.12 -2.32", "H's_wavenumbers_cm⁻¹": [1530, 773, 698], "trapped_electrons'_Kohn–Sham_level_eV": {"r²SCAN": -0.25, "HSE06": -0.87, "DD-PBE0": -1.58, "HISS": -1.47, "HSE06, relaxed": -0.94}, "formation_energy_eV": {"r²SCAN": 5.03, "HSE06": 4.62, "DD-PBE0": 4.31, "HISS": 4.63, "HSE06, relaxed": 4.56}, "of_which_the_images'_correction_in_r²SCAN_eV": 0.09, "to_add_for_a_free_energy_eV": {"for its O, against 0.2 bar of O₂": {"100 °C": -0.38}, "for its H, against 0.05 bar of H₂": {"100 °C": 0.3}, "note": "Those two gases can't be in equilibrium together. In H₂, water sets a far lower potential for O, which wasn't calculated."}}], "level_(+1/−1)_from_the_conduction_edge_eV": {"r²SCAN": 0.93, "HSE06": 0.75, "DD-PBE0": 0.42, "HISS": 0.41, "HSE06, relaxed": 0.69}, "that_level_with_the_lower_forms_one_hop_away_eV": {"r²SCAN": 1.06, "HSE06": 0.89, "DD-PBE0": 0.54, "HISS": 0.42, "HSE06, relaxed": 0.85}, "stable_charge_at_the_conduction_edge,_before_any_hop": {"r²SCAN": "+1", "HSE06": "+1", "DD-PBE0": "+1", "HISS": "+1", "HSE06, relaxed": "+1"}, "those_methods_agree_on_it": true, "formation_energy_of_this_site's_vacancy_with_no_H,_before_any_settling_elsewhere,_by_charge_eV": {"+2": {"r²SCAN": 3.07, "HSE06": 3.12, "DD-PBE0": 3.8, "HISS": 4.18, "HSE06, relaxed": 3.22}, "0": {"r²SCAN": 3.85, "HSE06": 3.65, "DD-PBE0": 3.7, "HISS": 4.2, "HSE06, relaxed": 3.63}}, "energy_of_filling_it_from_H₂,_for_each_H,_with_electrons_at_the_conduction_edge_eV": {"from charge 0 to +1": {"r²SCAN": -0.68, "HSE06": -0.52, "DD-PBE0": -0.23, "HISS": -0.39, "HSE06, relaxed": -0.44}, "from charge +2 to +1": {"r²SCAN": 0.1, "HSE06": 0.01, "DD-PBE0": -0.33, "HISS": -0.37, "HSE06, relaxed": -0.04}}, "notes": ["At charge 0, in r²SCAN, the highest filled level lies over the conduction edge or within 0.6 eV of it, so in a larger cell the band may take its electrons.", "At charge −1, in r²SCAN, the highest filled level lies over the conduction edge or within 0.3 eV of it, so in a larger cell the band may take its electrons."], "note_on_the_runs": "A run of rough relaxations has up to four, with the time of all and the steps of the longest.", "run_times": ["rough r²SCAN relaxations of a search, in our DFT code, 48 runs (150 atoms): 64 to 2,899 s each on 4 vCPUs (AMD EPYC, Intel Xeon).", "relaxations with a learned potential, and not DFT, 2 runs (150 atoms): 7 to 10 s each on one shared H100.", "r²SCAN relaxation and single point, in our DFT code, 6 runs (150 atoms): 263 to 581 s each on 8 vCPUs (AMD EPYC, Intel Xeon).", "single points in HSE06, DD-PBE0, HISS, with the search for lower states, in our DFT code, 4 runs (150 atoms): 41 to 114 s each on one H100.", "HSE06 relaxation and single point, in our DFT code, 4 runs (150 atoms): 23 to 76 s each on one H100.", "r²SCAN force constants by finite differences, in our DFT code, 3 runs (150 atoms): 206 to 489 s each on 8 vCPUs (AMD EPYC, Intel Xeon).", "the molecule O₂ in each method, in our DFT code (2 atoms): 66 s on one H200.", "the molecule H₂ in each method, in our DFT code (2 atoms): 73 s on one H200.", "single points in r²SCAN, HSE06, DD-PBE0, HISS, with the search for lower states, in our DFT code (150 atoms): 114 s on one H100.", "single points in HSE06, with the search for lower states, in our DFT code (150 atoms): 37 s on one H100."]}